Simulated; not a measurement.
{"formula": "CoTi2O5", "space_group": "C2/c", "property": "altermagnetism and spin splitting", "method": {"name": "r²SCAN+U (U = 2.3 eV on Co and 1.4 eV on Ti)", "program": "dft", "known_error": "Its classing of a given order agreed with a second analysis for all 137 antiferromagnets in our tests, so it is as sure as the calculated order and structure."}, "notes": ["These values belong to the calculated collinear order, which may well not be the real one, and another order would have others.", "The remaining notes are on the crystal's structure and ground state.", "In our tests on oxides, the gap in r²SCAN with a U missed measured ones by 0.5 eV on average, and was about as often too wide as too narrow.", "r²SCAN+U can choose the wrong magnetic order, or give one to a crystal that really has none."], "caution": "Some of these results are doubtful; see the notes after them.", "values": {"is_altermagnet": false, "largest_spin_moment_within_a_sphere_μB": 2.61, "best_other_order_less_best_altermagnet_meV_per_magnetic_atom": -0.4}, "structure": {"cell": {"a": 10.023, "b": 5.147, "c": 7.046, "beta": 110.52}, "sites": [["Co", "4a", 0, 0, 0], ["Ti", "8f", 0.1333, 0.4846, 0.2182], ["O", "4e", 0, 0.2163, 0.25], ["O", "8f", 0.086, 0.3569, 0.944], ["O", "8f", 0.1946, 0.1735, 0.6656]], "relaxed_in": "r²SCAN+U (U = 2.3 eV on Co and 1.4 eV on Ti)", "starting_structure": "a calculated one from the Open Quantum Materials Database"}, "ground_state": {"method": "r²SCAN+U", "program": "dft", "energy_above_hull_meV_per_atom": 25, "magnetic_order": "antiferromagnetic"}, "notes_on_the_results": {"notes": ["In the calculated order, spins are opposed in all of the Co–Co pairs at 3.52 Å. The real crystal's pattern can be another.", "It isn't an altermagnet, since a translation takes one spin's atoms to the other's, which makes the two spins' bands the same at every k-point. Of the orders that were searched, the best altermagnet lies within 0.5 meV per Co of it, which is too close to rank. That compares the best order of each sort on the structure and k-points of the search's rougher runs, and so leaves out what each gains by relaxing.", "The remaining notes are on the crystal's structure and ground state.", "The crystal lies 25 meV per atom above another structure of this formula, one from the Materials Project in space group Cmcm."]}}